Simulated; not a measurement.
{"formula": "RbPO2F2", "space_group": "Pnma", "property": "band gap", "method": {"name": "HSE06, without phonons or spin–orbit coupling, but for the values that name the coupling", "program": "dft"}, "notes": ["Coordinates of k are in the reciprocal axes of the conventional cell."], "structure": {"cell": {"a": 7.932, "b": 6.562, "c": 7.727}, "sites": [["Rb", "4c", 0.1347, 0.25, 0.1415], ["P", "4c", 0.117, 0.25, 0.6836], ["O", "8d", 0.1165, 0.0529, 0.7757], ["F", "4c", 0.2677, 0.25, 0.5506], ["F", "4c", 0.4712, 0.25, 0.955]], "relaxed_in": "r²SCAN", "starting_structure": "a measured one from the Crystallography Open Database"}, "values": {"band_gap_eV": 7.3, "gap_type": "indirect", "valence_top_at": "zone-boundary point k = (0.5, 0, 0.5)", "conduction_bottom_at": "Γ", "least_direct_gap_eV": 7.34, "least_direct_gap_at": "Γ", "band_gap_with_spin_orbit_eV": 7.3}, "ground_state": {"method": "r²SCAN", "program": "dft", "energy_above_hull_meV_per_atom": 0, "band_gap_eV": 6.17, "magnetic_order": "none"}, "notes_on_the_results": {"notes": ["Spin–orbit coupling doesn't change the gap in r²SCAN on this structure, and so is taken not to change HSE06's."], "on_the_method": {"known_error": "In our tests on 19 crystals other than halides to which it gave over 6 eV, HSE06 missed the measured gap, mostly an edge of absorption, by 0.65 eV on average, and was usually too narrow."}}, "run_times": {"this_property": ["HSE06 single point with band energies (24 atoms, 3×3×3 k-mesh, bands at 8 k-points): 40 s on 16 vCPUs (AMD EPYC).", "r²SCAN+SOC single point with band energies (24 atoms, 24 k-points, with a search for the band edges over many further k-points): 19 s on 16 vCPUs (AMD EPYC).", "Together these used 16 vCPU-minutes.", "Of these, the runs added for a study of the band edges with spin–orbit coupling (methods run: r²SCAN+SOC) used 5.1 vCPU-minutes.", "A calculation may also rest on runs that weren't added for it."]}}